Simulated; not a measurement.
{"formula": "La3Rh2Ge7", "space_group": "Cmmm", "property": "relaxed structure and formation energy", "method": {"name": "r²SCAN", "program": "dft", "known_error": "On alloys and other crystals with few anions or none in our tests, it missed measured formation enthalpies by 0.05 eV per atom and volumes by 1.5% on average. Its competing phases and elements may have used any of our builds. Put on one zero, their energies agreed within 0.13 meV per atom in nine of ten, but about one magnetic run in fifty ended in another state."}, "notes": ["A learned potential took the relaxation's first steps, and DFT finished it. No distortion of lower symmetry was looked for, except any that an order of spins or orbitals brings, so the crystal may be unstable against one.", "The hull is built from a list of measured and predicted phases of these elements, in the same method. Most of those were relaxed by a learned potential and then loosely by DFT, which in a few left the potential's cell as it was.", "In our tests the cohesive energies of 22 transition metals missed by 0.4 eV per atom on average, and a compound carries its elements' errors in proportion.", "The states at the Fermi level are averaged over about 0.1 eV.", "A label such as La1 counts that element's sites, in the structure's order.", "The formation energy is relative to double hcp La, fcc Rh and diamond Ge.", "Our list of phases has no other structure of this formula, so none was compared."], "values": {"formation_energy_eV_per_atom": -0.775, "energy_above_hull_meV_per_atom": 66, "cohesive_energy_eV_per_atom": 4.93, "band_gap_eV": 0.0, "states_at_fermi_level_per_eV_per_atom": 0.5, "unenhanced_sommerfeld_coefficient_mJ_per_K2_per_mol_of_atoms": 1.17, "density_g_per_cm3": 7.42, "volume_Å3_per_atom": 21.08, "magnetic_order": "none", "dimensions_of_bonding": 3, "is_polar": false, "nearest_neighbours_Å": {"Rh–Ge": 2.45, "La–Ge": 3.1}, "neighbours": {"La1": "12 Ge (4 at 3.10, 4 at 3.14 and 4 at 3.17 Å) and 2 Rh at 3.39 Å", "La2": "10 Ge at 3.26 to 3.37 Å and 4 Rh at 3.42 Å", "Rh": "5 Ge (3 at 2.45 and 2 at 2.47 Å) and 5 La (1 at 3.39 and 4 at 3.42 Å)", "Ge1": "4 La at 3.10 Å and 8 Ge (4 at 3.15 and 4 at 3.16 Å) [cuboctahedron]", "Ge2": "1 Rh at 2.45 Å, 2 Ge at 2.64 Å and 6 La (4 at 3.26 and 2 at 3.34 Å)", "Ge3 and Ge4": "2 Rh at 2.45 to 2.47 Å (126 to 127° apart), 6 Ge at 3.10 to 3.16 Å and 4 La at 3.14 to 3.37 Å"}, "lowest_mixture_of_other_formulas": [{"formula": "LaRhGe3", "space_group": "I4mm", "share_of_atoms": 0.556, "formation_energy_eV_per_atom": -0.799, "structure_is_from": "the Materials Project"}, {"formula": "La3Ge5", "space_group": "Fdd2", "share_of_atoms": 0.222, "formation_energy_eV_per_atom": -0.855, "structure_is_from": "the Materials Project"}, {"formula": "LaRhGe2", "space_group": "Cmcm", "share_of_atoms": 0.222, "formation_energy_eV_per_atom": -0.931, "structure_is_from": "the Materials Project"}], "energy_above_that_mixture_meV_per_atom": 66}, "structure": {"cell": {"a": 4.356, "b": 26.338, "c": 4.41}, "sites": [["La", "2a", 0, 0, 0], ["La", "4j", 0, 0.3169, 0.5], ["Rh", "4i", 0, 0.1286, 0], ["Ge", "2c", 0.5, 0, 0.5], ["Ge", "4i", 0, 0.2218, 0], ["Ge", "4i", 0, 0.4139, 0], ["Ge", "4j", 0, 0.0864, 0.5]], "relaxed_in": "r²SCAN", "before_relaxation": {"source": "a calculated one from the Alexandria database", "space_group": "Cmmm", "cell": {"a": 4.361, "b": 26.54, "c": 4.413}, "sites": [["La", "2a", 0, 0, 0], ["La", "4j", 0, 0.3173, 0.5], ["Rh", "4i", 0, 0.1292, 0], ["Ge", "2c", 0.5, 0, 0.5], ["Ge", "4i", 0, 0.222, 0], ["Ge", "4i", 0, 0.414, 0], ["Ge", "4j", 0, 0.086, 0.5]]}}, "notes_on_the_results": {"notes": ["The relaxed crystal is itself among the listed phases, one from Alexandria.", "No lower state came from starting with parallel or opposed spins."]}, "run_times": {"relaxation_and_ground_state": ["The learned potential PET-MAD, first guess at the structure, which DFT may not use (12 atoms): 12 s on 4 vCPUs (AMD EPYC).", "r²SCAN single point, 8 runs (12 atoms): from 14 s (120 k-points, light settings) to 36 s (120 k-points, spin-polarised, light settings) on 4 vCPUs (AMD EPYC), summing to 3.1 min.", "r²SCAN single point, 6 runs: from 12 s (24 atoms, 60 k-points, spin-polarised, light settings) to 20 s (24 atoms, 100 k-points, spin-polarised, light settings) on 16 vCPUs (AMD EPYC), summing to 96 s.", "r²SCAN relaxation, 2 runs (12 atoms): 21 s (243 k-points, 5 steps) and 21 s (495 k-points, 4 steps) on 16 vCPUs (AMD EPYC).", "r²SCAN single point with band energies (12 atoms, 243 k-points, bands at 182 k-points): 16 s on 16 vCPUs (AMD EPYC).", "Together these used 54 vCPU-minutes."]}}